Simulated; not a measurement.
{"formula": "TaNbFe2", "space_group": "Fm-3m", "property": "Bader charges", "method": {"name": "r²SCAN, with Bader's analysis of the density", "program": "our DFT code", "known_error": "In our tests on over 100 crystals, our DFT code's and VASP's mean charges of an element differed by 0.01 e in the median, and by about 0.3 e at most, in perchlorates, where our DFT code's match a calculation with all the electrons."}, "notes": ["A Bader charge is not an oxidation state: in a salt it's usually smaller, and in an alloy it also counts how the atoms share the space.", "Our own script averages the atoms' charges, and gives any maximum of the density on a bond between two like atoms of a non-metal or metalloid to those atoms.", "Electrons between the atoms, as in an electride, count as an atom's unless the density has a maximum there.", "The values leave out spin–orbit coupling.", "The remaining notes are on the crystal's structure and ground state.", "r²SCAN puts the magnetic metals Cr, Fe and Co too low in energy beside many of their compounds, so one that has been made can seem unstable, most of all where that element is among its competing phases.", "r²SCAN can give a metal moments that are too large, or that the real one lacks, and can choose the wrong order."], "structure": {"cell": {"a": 6.139}, "sites": [["Ta", "4a", 0, 0, 0], ["Nb", "4b", 0.5, 0.5, 0.5], ["Fe", "8c", 0.25, 0.25, 0.25]], "relaxed_in": "r²SCAN", "starting_structure": "a calculated one from the Alexandria database"}, "values": {"mean_charges_e": {"Ta": 0.75, "Nb": 0.85, "Fe": -0.8}, "mean_basin_volumes_Å3": {"Ta": 15.2, "Nb": 14.2, "Fe": 14.3}}, "ground_state": {"method": "r²SCAN", "program": "our DFT code", "energy_above_hull_meV_per_atom": 73, "magnetic_order": "ferromagnetic"}, "run_times": {"this_property": ["Our DFT code, r²SCAN single point with Bader charges (4 atoms, 16×16×16 k-mesh, spin-polarised): 30 s on 4 vCPUs (AMD EPYC)."]}}